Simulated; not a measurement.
{"material": "amorphous In₆₁Ga₂₄Sn₁₅ oxide", "family": "amorphous oxide semiconductors", "design": {"base": "In", "second": "Sn", "second_percent": 15, "third": "Ga", "third_percent": 24, "fourth": null, "fourth_percent": 0}, "nominal_atomic_percent": {"Ga": 9.32, "In": 23.69, "O": 61.17, "Sn": 5.83}, "method": "The learned potential PET-MAD-S 1.6 cooled 6 melts of about 99 atoms (starting temperature 3200 to 3900 K) at 71 to 250 K/ps, with its pressure corrected to DFT's, to 45% of their starting temperature, and then to 300 K in a few ps. r²SCAN+rVV10 then relaxed each glass's atoms and volume at 0 K. Springs kept the hot anions from pairing. So fast a quench leaves more disorder than a real glass has, and the composition may really crystallise or unmix. VASP then calculated the cells in r²SCAN+rVV10 at one k-point, without spin. A cell counts as relaxed if no force is over 0.15 eV/Å. A learned potential proposes how the ions follow a strain or a field, and directions in which it slides are pinned. That can leave one cell's modulus a fifth too high. The moduli are Voigt's averages, an upper bound. Neighbours are counted within 1.32 times the cation's usual distance to its three nearest anions, and their means are over the cations. The mean bond length averages each kind of bond's median. The formation energy is from the elements' crystals and molecules, whose runs had their own cutoff and k-meshes, with no correction. The electrons' responses are plain r²SCAN's. ε∞ is from our DFT code, by perturbation theory on a 3×3×3 mesh, with the cells as VASP had relaxed them. The ions' part of κ is VASP's, with Born charges from a finite field at one k-point. The spectrum is VASP's, of independent electrons on a 3×3×3 mesh, with the empty bands raised by HSE06's shift. Tauc's line is fitted where α is 30,000 to 200,000 per cm, and no gap is given where it ends well below the cells' lowest transitions. The index is at 633 nm, from our DFT code's ε∞, with that spectrum's dispersion.", "check_against_measurements": {"summary": "Against measurements on dense films and bulk glasses of oxides and oxynitrides, this method's mean error, and its root-mean-square error in a change, were: density 1% low and 5% (45 cases); Young's modulus 18% low and 21% (29 cases); index 1% high and 3% (34 cases); dielectric constant κ 3% low and 37% (76 cases); Tauc gap 13% low and 23% (31 cases, and 1 with no value). Over amorphous materials of all sorts, they were 1% high and 2% for 50 bond lengths, and 1% high and 13% for 53 coordination numbers. No formation energy or thermal conductivity was compared. Those cases had ε∞ from VASP's finite field at one k-point, so the index and κ with our DFT code's ε∞ haven't been compared with measurements.", "properties": {"density": {"bar": "met", "least_change_taken_as_resolved": "12%"}, "Young's modulus": {"bar": "missed, with an error in a change of 21% (23% among films), against a bar of 11% and 64% for predicting no change", "least_change_taken_as_resolved": "26%"}, "refractive index": {"bar": "missed, with an error in a change of 4.1% among films, against a bar of 3.5% and 19% for predicting no change", "least_change_taken_as_resolved": "7%"}, "dielectric constant κ": {"bar": "missed, with an error in a change of 37% (45% among films), against a bar of 15% and 90% for predicting no change", "least_change_taken_as_resolved": "57%"}, "mean bond length": {"bar": "missed, with an error in a change of 2.7% among films, against a bar of 2% and 22% for predicting no change", "least_change_taken_as_resolved": "4%"}, "mean coordination number": {"bar": "missed, with an error in a change of 13% (15% among films), against a bar of 10% and 69% for predicting no change", "least_change_taken_as_resolved": "17%"}}}, "density_g_per_cm3": {"mean": 6.47, "standard_error": 0.047, "cells": 6}, "youngs_modulus_gpa": {"mean": 113.432, "standard_error": 3.498, "cells": 6}, "refractive_index": {"mean": 2.107, "standard_error": 0.007, "cells": 4}, "static_dielectric_constant": {"mean": 14.305, "standard_error": 0.446, "cells": 4}, "mean_coordination": {"mean": 5.446, "standard_error": 0.037, "cells": 6}, "mean_bond_length_angstrom": {"mean": 2.089, "standard_error": 0.006, "cells": 6}, "formation_energy_ev_per_atom": {"mean": -1.835, "standard_error": 0.006, "cells": 6}, "reuss_lower_bound_on_youngs_modulus_gpa": 104.345, "neighbours": {"Ga": {"O": {"number": 4.691, "median_distance_angstrom": 1.901}}, "In": {"O": {"number": 5.667, "median_distance_angstrom": 2.158}}, "O": {"Ga": {"number": 0.709, "median_distance_angstrom": 1.901}, "In": {"number": 2.195, "median_distance_angstrom": 2.158}, "Sn": {"number": 0.552, "median_distance_angstrom": 2.059}}, "Sn": {"O": {"number": 5.743, "median_distance_angstrom": 2.059}}}, "notes_on_the_results": {"remarks": ["1 of the 6 melts showed Bragg peaks at first, and ended amorphous only when cooled again, faster.", "HSE06's highest filled and lowest empty levels at Γ, which may be a defect's, lie 2.54, 2.50, 2.36, 2.40 eV apart in the cells. It puts the six levels on each side of the gap 1.10 eV further apart, on average, than r²SCAN does.", "No Tauc gap is given, since the fitted line ends below the cells' lowest transitions.", "The cells' own indices are 2.090, 2.107, 2.122, 2.110, and those cells' mean density is 6.408 g/cm³."]}, "run_times": ["r²SCAN response to a field in our DFT code, 4 runs (98 to 100 atoms): 27 to 30 s each on one H100."]}